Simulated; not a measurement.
{"formula": "MnAl2Sb2(PO4)6", "space_group": "R-3", "property": "magnetic ordering temperature, exchange couplings and magnons", "method": {"name": "r²SCAN+U (U = 1.7 eV on Mn) fit to collinear orders' energies, with a classical Monte Carlo", "program": "The DFT code and UppASD 6.0.2", "known_error": "On oxides and fluorides with a U it was mostly too low, and came within a quarter of the measured ordering temperature for 7 of 9 in our first test but only 1 of 11 in a second, where it gave 0.1 to 2 times the measured one, and it was far too high for a ferromagnetic iodide."}, "notes": ["These values belong to the calculated collinear order, which may well not be the real one, and another order would have others.", "The couplings are from the energies of collinear orders, with the relaxed crystal held. 6 runs were made, in cells of up to 70 atoms. The k-meshes have 12 to 16 points.", "The values leave out spin–orbit coupling.", "The remaining notes are on the crystal's structure and ground state.", "In our tests on oxides of divalent Mn or Ni, the gap in r²SCAN with a U was mostly too narrow, by up to 1.8 eV.", "r²SCAN+U can choose the wrong magnetic order, or give one to a crystal that really has none."], "caution": "The crystal's structure or ground state is in some doubt; see the notes after the results.", "structure": {"cell": {"a": 8.32, "c": 21.22}, "sites": [["Mn", "3a", 0, 0, 0], ["Al", "6c", 0, 0, 0.1442], ["Sb", "6c", 0, 0, 0.3579], ["P", "18f", 0.0104, 0.2923, 0.7517], ["O", "18f", 0.0067, 0.1901, 0.8098], ["O", "18f", -0.0145, 0.8187, 0.9157], ["O", "18f", 0.069, 0.2222, 0.6926], ["O", "18f", 0.0734, 0.2174, 0.4106]], "relaxed_in": "r²SCAN+U (U = 1.7 eV on Mn)", "starting_structure": "a calculated one from the Materials Project"}, "values": {"curie_temperature_K": null}, "ground_state": {"method": "r²SCAN+U", "program": "dft", "energy_above_hull_meV_per_atom": 0, "magnetic_order": "ferromagnetic", "kind_of_order_is_decided_in_this_method": false}, "notes_on_the_results": {"notes": ["They are fitted to E = −Σ J e·e over pairs of unit vectors, so a positive J favours parallel spins. There are 2 couplings, out to 8.5 Å, which take in those of longer bonds. The fit misses the energies by 0.00 meV per spin, where those energies span 0.01 meV per spin. The spins are Mn 5.0 μB, by the orders' net moments.", "No coupling reaches 0.01 meV, so its spins are as good as free, and there are no values.", "The remaining notes are on the crystal's structure and ground state.", "The magnetic order is undecided, since the lowest states are too close to rank with confidence. The spins lie 8.3 Å or more apart and hardly couple, so they would be paramagnetic at all but the lowest temperatures."]}, "run_times": {"this_property": ["r²SCAN+U single point, 6 runs (70 atoms, spin-polarised): from 16 s (16 k-points) to 25 s (12 k-points) on 16 vCPUs (AMD EPYC), summing to 2.1 min."]}}